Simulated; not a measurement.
{"material": "amorphous La₀.₇Lu₀.₃O₁.₀₉N₀.₂₇ on GaN", "family": "amorphous insulators on GaN and silicon carbide", "design": {"channel": "GaN", "host": "La", "guest": "Lu", "share": 0.3, "nitrogen": 0.2}, "what": "one periodic stack of amorphous La₀.₇Lu₀.₃O₁.₀₉N₀.₂₇ and GaN(0001), with two interfaces", "formula": "Ga120La30Lu13H18N133O54", "method": "Quenched from the melt with the learned potential PET-MAD, and partly relaxed in r²SCAN with the channel's inner planes held. The barriers use this stack's line-up, HSE06 edges for the channel, and dielectric-dependent PBE0 edges for the vibrating glass. The channel is two mirrored halves, whose backs are capped with hydrogen and face each other across a gap.", "check_against_measurements": {"summary": "Barriers for holes were compared with 18 photoemission values from three groups, mostly of simple oxides on GaN. A change of insulator within one group's values was 0.63 eV off, against 1.03 eV for predicting no change, but among the metal oxides alone it was hardly better than predicting no change. Barriers for electrons failed the same check (1.6 eV off, no better than no change), and oxynitrides, the interface's own dipole and the other properties are unchecked.", "properties": {"barrier for holes": {"bar": "missed, with an error in a change of 0.63 eV, where 0.5 was allowed and predicting no change gives 1.03", "least_change_taken_as_resolved": "0.65 eV"}}, "failed": {"barrier for electrons": "an error in a change of 1.63 eV, against a bar of 0.50 and 1.60 for predicting no change"}}, "known_limit": "Against 12 measured cases on GaN and SiC, ten of this method's conduction edges were within about 0.8 eV, as often high as low. MgO's was about 3 eV too low, and that of an oxide of Al and Ti 1.5 eV too high. So a change in the barrier for electrons between insulators was no better than predicting none.", "caveats": ["By our own rule, a cell is partly crystallised if its cations' strongest Bragg peak is over half a perfect crystal's. Glassy ones have 0.15 to 0.4 of it, and some lie between.", "The hybrid's gaps of these glasses can miss those of real films by about 2 eV either way. Silica's is 9.9 eV against a measured 8.9 (Afanas'ev and Stesmans, 2000), and MgO's barriers on GaN are 2.3 eV for holes and 0.1 for electrons, against a measured 1.2 and 2.8 (Supardan and colleagues, 2019)."], "against_photoemission": "This very pair wasn't compared. In the check's La₂O₃ on GaN, the barrier for holes is 0.97 eV below one group's measured value. Nitrogen moves the valence edge, and this design may miss by another amount.", "quench_ps": 13.8, "partly_crystallised": false, "strongest_bragg_peak_of_the_cations": 0.296, "barriers_ev": {"electrons": 0.645, "holes": -0.304}, "r2scan_gap_at_one_k_point_ev": 1.456, "largest_force_left_ev_angstrom": 0.136, "structure_from_learned_potential": {"lattice_angstrom": [[9.567, 5.524, 0.0], [-9.567, 5.524, 0.0], [0.0, 0.0, 48.762]], "sites_fractional": [["Ga", 0.0026, 0.5274, 0.5762], ["Ga", 0.1481, 0.8224, 0.5728], ["Ga", 0.9939, 0.0024, 0.5753], ["Ga", 0.178, 0.3338, 0.5734], ["Ga", 0.3223, 0.6593, 0.58], ["Ga", 0.3306, 0.1636, 0.5765], ["Ga", 0.5178, 0.5298, 0.5721], ["Ga", 0.6588, 0.8173, 0.5768], ["Ga", 0.4902, 0.9866, 0.5806], ["Ga", 0.6613, 0.3454, 0.5755], ["Ga", 0.8534, 0.6698, 0.5724], ["Ga", 0.83, 0.1785, 0.5812], ["N", 0.1725, 0.6707, 0.5602], ["N", 0.3276, 0.9942, 0.5643], ["N", 0.1647, 0.1631, 0.5617], ["N", 0.338, 0.5063, 0.5621], ["N", 0.4949, 0.8257, 0.5642], ["N", 0.4921, 0.3408, 0.5628], ["N", 0.6893, 0.6765, 0.559], ["N", 0.8233, 0.004, 0.5658], ["N", 0.658, 0.1681, 0.5663], ["N", 0.83, 0.4945, 0.56], ["N", 0.9999, 0.8454, 0.559], ["N", 0.0055, 0.3448, 0.5668], ["Ga", 0.1684, 0.6667, 0.5213], ["Ga", 0.3333, 0.999, 0.5232], ["Ga", 0.1666, 0.1652, 0.5219], ["Ga", 0.3337, 0.502, 0.522], ["Ga", 0.4983, 0.8321, 0.5237], ["Ga", 0.4986, 0.3339, 0.5224], ["Ga", 0.6698, 0.6686, 0.5202], ["Ga", 0.8311, 0.0003, 0.5237], ["Ga", 0.6651, 0.166, 0.5242], ["Ga", 0.8327, 0.4988, 0.5209], ["Ga", 0.0, 0.8351, 0.5203], ["Ga", 0.9998, 0.335, 0.5236], ["N", 0.0, 0.5, 0.509], ["N", 0.1667, 0.8333, 0.509], ["N", 0.0, 0.0, 0.509], ["N", 0.1667, 0.3333, 0.509], ["N", 0.3333, 0.6667, 0.509], ["N", 0.3333, 0.1667, 0.509], ["N", 0.5, 0.5, 0.509], ["N", 0.6667, 0.8333, 0.509], ["N", 0.5, 0.0, 0.509], ["N", 0.6667, 0.3333, 0.509], ["N", 0.8333, 0.6667, 0.509], ["N", 0.8333, 0.1667, 0.509], ["Ga", 0.0, 0.5, 0.4689], ["Ga", 0.1667, 0.8333, 0.4689], ["Ga", 0.0, 0.0, 0.4689], ["Ga", 0.1667, 0.3333, 0.4689], ["Ga", 0.3333, 0.6667, 0.4689], ["Ga", 0.3333, 0.1667, 0.4689], ["Ga", 0.5, 0.5, 0.4689], ["Ga", 0.6667, 0.8333, 0.4689], ["Ga", 0.5, 0.0, 0.4689], ["Ga", 0.6667, 0.3333, 0.4689], ["Ga", 0.8333, 0.6667, 0.4689], ["Ga", 0.8333, 0.1667, 0.4689], ["N", 0.1667, 0.6667, 0.4557], ["N", 0.3333, 1.0, 0.4557], ["N", 0.1667, 0.1667, 0.4557], ["N", 0.3333, 0.5, 0.4557], ["N", 0.5, 0.8333, 0.4557], ["N", 0.5, 0.3333, 0.4557], ["N", 0.6667, 0.6667, 0.4557], ["N", 0.8333, 1.0, 0.4557], ["N", 0.6667, 0.1667, 0.4557], ["N", 0.8333, 0.5, 0.4557], ["N", 0.0, 0.8333, 0.4557], ["N", 1.0, 0.3333, 0.4557], ["Ga", 0.1667, 0.6667, 0.4156], ["Ga", 0.3333, 1.0, 0.4156], ["Ga", 0.1667, 0.1667, 0.4156], ["Ga", 0.3333, 0.5, 0.4156], ["Ga", 0.5, 0.8333, 0.4156], ["Ga", 0.5, 0.3333, 0.4156], ["Ga", 0.6667, 0.6667, 0.4156], ["Ga", 0.8333, 1.0, 0.4156], ["Ga", 0.6667, 0.1667, 0.4156], ["Ga", 0.8333, 0.5, 0.4156], ["Ga", 0.0, 0.8333, 0.4156], ["Ga", 1.0, 0.3333, 0.4156], ["N", 0.0, 0.5, 0.4025], ["N", 0.1667, 0.8333, 0.4025], ["N", 0.0, 0.0, 0.4025], ["N", 0.1667, 0.3333, 0.4025], ["N", 0.3333, 0.6667, 0.4025], ["N", 0.3333, 0.1667, 0.4025], ["N", 0.5, 0.5, 0.4025], ["N", 0.6667, 0.8333, 0.4025], ["N", 0.5, 0.0, 0.4025], ["N", 0.6667, 0.3333, 0.4025], ["N", 0.8333, 0.6667, 0.4025], ["N", 0.8333, 0.1667, 0.4025], ["Ga", 0.0, 0.5, 0.3624], ["Ga", 0.1667, 0.8333, 0.3624], ["Ga", 0.0, 0.0, 0.3624], ["Ga", 0.1667, 0.3333, 0.3624], ["Ga", 0.3333, 0.6667, 0.3624], ["Ga", 0.3333, 0.1667, 0.3624], ["Ga", 0.5, 0.5, 0.3624], ["Ga", 0.6667, 0.8333, 0.3624], ["Ga", 0.5, 0.0, 0.3624], ["Ga", 0.6667, 0.3333, 0.3624], ["Ga", 0.8333, 0.6667, 0.3624], ["Ga", 0.8333, 0.1667, 0.3624], ["N", 0.1667, 0.6667, 0.3492], ["N", 0.3333, 1.0, 0.3492], ["N", 0.1667, 0.1667, 0.3492], ["N", 0.3333, 0.5, 0.3492], ["N", 0.5, 0.8333, 0.3492], ["N", 0.5, 0.3333, 0.3492], ["N", 0.6667, 0.6667, 0.3492], ["N", 0.8333, 1.0, 0.3492], ["N", 0.6667, 0.1667, 0.3492], ["N", 0.8333, 0.5, 0.3492], ["N", 0.0, 0.8333, 0.3492], ["N", 1.0, 0.3333, 0.3492], ["H", 0.3333, 1.0, 0.3283], ["H", 0.1667, 0.1667, 0.3283], ["H", 0.3333, 0.5, 0.3283], ["H", 0.5, 0.8333, 0.3283], ["H", 0.6667, 0.6667, 0.3283], ["H", 0.6667, 0.1667, 0.3283], ["H", 0.8333, 0.5, 0.3283], ["H", 0.0, 0.8333, 0.3283], ["H", 1.0, 0.3333, 0.3283], ["Ga", 0.0137, 0.5001, 0.9982], ["Ga", 0.1694, 0.8288, 0.9982], ["Ga", 0.9972, 0.9905, 0.9994], ["Ga", 0.1641, 0.3219, 0.0004], ["Ga", 0.3465, 0.6756, 0.9967], ["Ga", 0.3327, 0.1613, 0.0079], ["Ga", 0.4954, 0.4952, 0.9974], ["Ga", 0.6661, 0.8376, 0.0098], ["Ga", 0.5021, 0.0075, 0.9961], ["Ga", 0.6723, 0.3331, 0.0], ["Ga", 0.8387, 0.6672, 0.998], ["Ga", 0.8356, 0.1694, 0.0014], ["N", 0.176, 0.666, 0.0126], ["N", 0.3353, 0.9966, 0.0138], ["N", 0.1632, 0.1569, 0.0142], ["N", 0.3324, 0.4968, 0.0114], ["N", 0.5015, 0.8425, 0.014], ["N", 0.5013, 0.3332, 0.0123], ["N", 0.6656, 0.665, 0.0111], ["N", 0.8374, 0.0018, 0.0143], ["N", 0.6674, 0.1666, 0.0134], ["N", 0.8407, 0.5018, 0.0117], ["N", 0.0012, 0.8286, 0.013], ["N", 0.0044, 0.3321, 0.0137], ["Ga", 0.1677, 0.6661, 0.0524], ["Ga", 0.3334, 0.9968, 0.0538], ["Ga", 0.1647, 0.1657, 0.0544], ["Ga", 0.333, 0.5005, 0.0521], ["Ga", 0.4963, 0.8342, 0.0541], ["Ga", 0.5021, 0.3351, 0.0537], ["Ga", 0.667, 0.6637, 0.0536], ["Ga", 0.8366, 0.003, 0.0546], ["Ga", 0.6658, 0.1657, 0.053], ["Ga", 0.8357, 0.5007, 0.0524], ["Ga", 0.0008, 0.8325, 0.0528], ["Ga", 0.0009, 0.3345, 0.0534], ["N", 0.0, 0.5, 0.0664], ["N", 0.1667, 0.8333, 0.0664], ["N", 0.0, 0.0, 0.0664], ["N", 0.1667, 0.3333, 0.0664], ["N", 0.3333, 0.6667, 0.0664], ["N", 0.3333, 0.1667, 0.0664], ["N", 0.5, 0.5, 0.0664], ["N", 0.6667, 0.8333, 0.0664], ["N", 0.5, 0.0, 0.0664], ["N", 0.6667, 0.3333, 0.0664], ["N", 0.8333, 0.6667, 0.0664], ["N", 0.8333, 0.1667, 0.0664], ["Ga", 0.0, 0.5, 0.1065], ["Ga", 0.1667, 0.8333, 0.1065], ["Ga", 0.0, 0.0, 0.1065], ["Ga", 0.1667, 0.3333, 0.1065], ["Ga", 0.3333, 0.6667, 0.1065], ["Ga", 0.3333, 0.1667, 0.1065], ["Ga", 0.5, 0.5, 0.1065], ["Ga", 0.6667, 0.8333, 0.1065], ["Ga", 0.5, 0.0, 0.1065], ["Ga", 0.6667, 0.3333, 0.1065], ["Ga", 0.8333, 0.6667, 0.1065], ["Ga", 0.8333, 0.1667, 0.1065], ["N", 0.1667, 0.6667, 0.1197], ["N", 0.3333, 1.0, 0.1197], ["N", 0.1667, 0.1667, 0.1197], ["N", 0.3333, 0.5, 0.1197], ["N", 0.5, 0.8333, 0.1197], ["N", 0.5, 0.3333, 0.1197], ["N", 0.6667, 0.6667, 0.1197], ["N", 0.8333, 1.0, 0.1197], ["N", 0.6667, 0.1667, 0.1197], ["N", 0.8333, 0.5, 0.1197], ["N", 0.0, 0.8333, 0.1197], ["N", 1.0, 0.3333, 0.1197], ["Ga", 0.1667, 0.6667, 0.1598], ["Ga", 0.3333, 1.0, 0.1598], ["Ga", 0.1667, 0.1667, 0.1598], ["Ga", 0.3333, 0.5, 0.1598], ["Ga", 0.5, 0.8333, 0.1598], ["Ga", 0.5, 0.3333, 0.1598], ["Ga", 0.6667, 0.6667, 0.1598], ["Ga", 0.8333, 1.0, 0.1598], ["Ga", 0.6667, 0.1667, 0.1598], ["Ga", 0.8333, 0.5, 0.1598], ["Ga", 0.0, 0.8333, 0.1598], ["Ga", 1.0, 0.3333, 0.1598], ["N", 0.0, 0.5, 0.1729], ["N", 0.1667, 0.8333, 0.1729], ["N", 0.0, 0.0, 0.1729], ["N", 0.1667, 0.3333, 0.1729], ["N", 0.3333, 0.6667, 0.1729], ["N", 0.3333, 0.1667, 0.1729], ["N", 0.5, 0.5, 0.1729], ["N", 0.6667, 0.8333, 0.1729], ["N", 0.5, 0.0, 0.1729], ["N", 0.6667, 0.3333, 0.1729], ["N", 0.8333, 0.6667, 0.1729], ["N", 0.8333, 0.1667, 0.1729], ["Ga", 0.0, 0.5, 0.213], ["Ga", 0.1667, 0.8333, 0.213], ["Ga", 0.0, 0.0, 0.213], ["Ga", 0.1667, 0.3333, 0.213], ["Ga", 0.3333, 0.6667, 0.213], ["Ga", 0.3333, 0.1667, 0.213], ["Ga", 0.5, 0.5, 0.213], ["Ga", 0.6667, 0.8333, 0.213], ["Ga", 0.5, 0.0, 0.213], ["Ga", 0.6667, 0.3333, 0.213], ["Ga", 0.8333, 0.6667, 0.213], ["Ga", 0.8333, 0.1667, 0.213], ["N", 0.1667, 0.6667, 0.2262], ["N", 0.3333, 1.0, 0.2262], ["N", 0.1667, 0.1667, 0.2262], ["N", 0.3333, 0.5, 0.2262], ["N", 0.5, 0.8333, 0.2262], ["N", 0.5, 0.3333, 0.2262], ["N", 0.6667, 0.6667, 0.2262], ["N", 0.8333, 1.0, 0.2262], ["N", 0.6667, 0.1667, 0.2262], ["N", 0.8333, 0.5, 0.2262], ["N", 0.0, 0.8333, 0.2262], ["N", 1.0, 0.3333, 0.2262], ["H", 0.3333, 1.0, 0.2471], ["H", 0.1667, 0.1667, 0.2471], ["H", 0.3333, 0.5, 0.2471], ["H", 0.5, 0.8333, 0.2471], ["H", 0.6667, 0.6667, 0.2471], ["H", 0.6667, 0.1667, 0.2471], ["H", 0.8333, 0.5, 0.2471], ["H", 0.0, 0.8333, 0.2471], ["H", 1.0, 0.3333, 0.2471], ["O", 0.1524, 0.9671, 0.7874], ["N", 0.499, 0.0335, 0.9579], ["La", 0.2493, 0.4835, 0.94], ["La", 0.8571, 0.754, 0.636], ["O", 0.0201, 0.0354, 0.9028], ["La", 0.6387, 0.2942, 0.7785], ["O", 0.4949, 0.4881, 0.9586], ["Lu", 0.9718, 0.6254, 0.8185], ["O", 0.4101, 0.4901, 0.8176], ["O", 0.0007, 0.7995, 0.8484], ["Lu", 0.5317, 0.4789, 0.6946], ["La", 0.4518, 0.4258, 0.6288], ["O", 0.3865, 0.8807, 0.8188], ["O", 0.9898, 0.9804, 0.6129], ["O", 0.6211, 0.7779, 0.8445], ["O", 0.9623, 0.9645, 0.9625], ["O", 0.6476, 0.3972, 0.6116], ["N", 0.2568, 0.6183, 0.6184], ["O", 0.6578, 0.6903, 0.9011], ["La", 0.4079, 0.4729, 0.7645], ["O", 0.5362, 0.2009, 0.8185], ["N", 0.6962, 0.3785, 0.9065], ["O", 0.8621, 0.4871, 0.7804], ["O", 0.1375, 0.6716, 0.79], ["O", 0.8271, 0.6653, 0.9593], ["La", 0.2231, 0.8083, 0.6354], ["O", 0.7435, 0.9711, 0.9233], ["La", 0.9888, 0.2701, 0.817], ["La", 0.4698, 0.0024, 0.7069], ["La", 0.2486, 0.9074, 0.8574], ["O", 0.0274, 0.4897, 0.9603], ["O", 0.9772, 0.6354, 0.9076], ["N", 0.6159, 0.4776, 0.8483], ["La", 0.1691, 0.1121, 0.7488], ["O", 0.9811, 0.0892, 0.7858], ["O", 0.9514, 0.8976, 0.7249], ["O", 0.0056, 0.6577, 0.7296], ["La", 0.8314, 0.6753, 0.7557], ["La", 0.6108, 0.963, 0.8159], ["Lu", 0.8611, 0.5067, 0.9421], ["O", 0.2355, 0.1272, 0.8455], ["Lu", 0.4008, 0.2894, 0.8221], ["La", 0.6727, 0.285, 0.8589], ["O", 0.3118, 0.6295, 0.7379], ["La", 0.5128, 0.7752, 0.6409], ["La", 0.6495, 0.7457, 0.9459], ["O", 0.7577, 0.9063, 0.6608], ["N", 0.9674, 0.2733, 0.7237], ["La", 0.0563, 0.8647, 0.9295], ["Lu", 0.0129, 0.9607, 0.8172], ["La", 0.2929, 0.8929, 0.773], ["Lu", 0.9792, 0.1341, 0.9386], ["Lu", 0.5273, 0.7775, 0.7441], ["Lu", 0.3468, 0.8454, 0.9379], ["La", 0.4423, 0.5534, 0.8727], ["La", 0.5826, 0.1954, 0.636], ["La", 0.2162, 0.4584, 0.6986], ["O", 0.4184, 0.5468, 0.6699], ["La", 0.074, 0.5062, 0.8821], ["N", 0.5791, 0.6666, 0.6079], ["La", 0.0466, 0.4989, 0.7534], ["O", 0.3454, 0.3536, 0.9006], ["O", 0.8972, 0.4356, 0.8439], ["N", 0.0664, 0.878, 0.661], ["Lu", 0.143, 0.2132, 0.8768], ["O", 0.2944, 0.8197, 0.682], ["O", 0.199, 0.3146, 0.6116], ["N", 0.4721, 0.9552, 0.6196], ["N", 0.1795, 0.8301, 0.9607], ["O", 0.677, 0.3404, 0.9623], ["O", 0.65, 0.1555, 0.6787], ["La", 0.1509, 0.1109, 0.6438], ["O", 0.8446, 0.1729, 0.9641], ["O", 0.7746, 0.1834, 0.7912], ["O", 0.8578, 0.7485, 0.802], ["O", 0.1597, 0.2759, 0.9635], ["O", 0.1584, 0.4262, 0.787], ["O", 0.5329, 0.9825, 0.7554], ["O", 0.6797, 0.939, 0.7148], ["O", 0.5419, 0.7433, 0.7867], ["O", 0.0802, 0.3054, 0.6629], ["O", 0.474, 0.3096, 0.6649], ["Lu", 0.1103, 0.8348, 0.7033], ["O", 0.281, 0.9247, 0.9029], ["La", 0.7805, 0.9462, 0.8778], ["La", 0.2902, 0.621, 0.8159], ["N", 0.9989, 0.682, 0.602], ["O", 0.7213, 0.6303, 0.6744], ["O", 0.6776, 0.0722, 0.8608], ["O", 0.6204, 0.4986, 0.7803], ["O", 0.962, 0.0884, 0.846], ["La", 0.8444, 0.1416, 0.6778], ["La", 0.8285, 0.0902, 0.7518], ["La", 0.4886, 0.3117, 0.9321], ["O", 0.1571, 0.6691, 0.8466], ["O", 0.308, 0.6228, 0.8997], ["O", 0.328, 0.3617, 0.7206], ["O", 0.365, 0.255, 0.7785], ["N", 0.274, 0.9946, 0.7289], ["La", 0.689, 0.1509, 0.9326], ["O", 0.1756, 0.4032, 0.8526], ["Lu", 0.078, 0.3964, 0.625], ["O", 0.8524, 0.2364, 0.6188], ["La", 0.7963, 0.6161, 0.8792], ["Lu", 0.7663, 0.8094, 0.6993], ["Lu", 0.6374, 0.6332, 0.8153], ["N", 0.4122, 0.7035, 0.9597], ["N", 0.6186, 0.6474, 0.7295], ["O", 0.0461, 0.3034, 0.9073], ["O", 0.342, 0.1633, 0.6152]]}, "structure_after_r2scan": {"lattice_angstrom": [[9.567, 5.524, 0.0], [-9.567, 5.524, 0.0], [0.0, 0.0, 48.762]], "sites_fractional": [["Ga", 0.0022, 0.5281, 0.5762], ["Ga", 0.147, 0.822, 0.5727], ["Ga", 0.993, 0.0009, 0.5748], ["Ga", 0.1771, 0.3332, 0.5731], ["Ga", 0.3198, 0.658, 0.58], ["Ga", 0.3302, 0.1629, 0.5765], ["Ga", 0.5165, 0.5298, 0.5724], ["Ga", 0.6577, 0.8168, 0.5769], ["Ga", 0.4908, 0.9855, 0.5806], ["Ga", 0.6615, 0.3459, 0.5755], ["Ga", 0.8528, 0.6695, 0.5723], ["Ga", 0.83, 0.1789, 0.5805], ["N", 0.1715, 0.6708, 0.56], ["N", 0.3275, 0.9937, 0.5643], ["N", 0.1644, 0.1624, 0.5616], ["N", 0.337, 0.5058, 0.5619], ["N", 0.494, 0.8245, 0.564], ["N", 0.4917, 0.3407, 0.5629], ["N", 0.6886, 0.6763, 0.559], ["N", 0.8228, 0.0038, 0.5656], ["N", 0.6576, 0.1684, 0.566], ["N", 0.8293, 0.4944, 0.5598], ["N", 0.9991, 0.8448, 0.5586], ["N", 0.0055, 0.345, 0.5663], ["Ga", 0.1683, 0.6667, 0.5213], ["Ga", 0.3332, 0.9988, 0.5234], ["Ga", 0.1666, 0.1651, 0.5219], ["Ga", 0.3338, 0.5022, 0.5221], ["Ga", 0.4981, 0.8319, 0.5238], ["Ga", 0.4985, 0.3341, 0.5226], ["Ga", 0.6701, 0.6688, 0.5204], ["Ga", 0.8307, 0.0002, 0.5238], ["Ga", 0.6649, 0.1661, 0.5243], ["Ga", 0.8327, 0.4988, 0.5209], ["Ga", 1.0, 0.835, 0.5202], ["Ga", 0.9998, 0.3354, 0.5237], ["N", 0.0, 0.5, 0.509], ["N", 0.1667, 0.8333, 0.509], ["N", 0.0, 0.0, 0.509], ["N", 0.1667, 0.3333, 0.509], ["N", 0.3333, 0.6667, 0.509], ["N", 0.3333, 0.1667, 0.509], ["N", 0.5, 0.5, 0.509], ["N", 0.6667, 0.8333, 0.509], ["N", 0.5, 0.0, 0.509], ["N", 0.6667, 0.3333, 0.509], ["N", 0.8333, 0.6667, 0.509], ["N", 0.8333, 0.1667, 0.509], ["Ga", 0.0, 0.5, 0.4689], ["Ga", 0.1667, 0.8333, 0.4689], ["Ga", 0.0, 0.0, 0.4689], ["Ga", 0.1667, 0.3333, 0.4689], ["Ga", 0.3333, 0.6667, 0.4689], ["Ga", 0.3333, 0.1667, 0.4689], ["Ga", 0.5, 0.5, 0.4689], ["Ga", 0.6667, 0.8333, 0.4689], ["Ga", 0.5, 0.0, 0.4689], ["Ga", 0.6667, 0.3333, 0.4689], ["Ga", 0.8333, 0.6667, 0.4689], ["Ga", 0.8333, 0.1667, 0.4689], ["N", 0.1667, 0.6667, 0.4557], ["N", 0.3333, 1.0, 0.4557], ["N", 0.1667, 0.1667, 0.4557], ["N", 0.3333, 0.5, 0.4557], ["N", 0.5, 0.8333, 0.4557], ["N", 0.5, 0.3333, 0.4557], ["N", 0.6667, 0.6667, 0.4557], ["N", 0.8333, 1.0, 0.4557], ["N", 0.6667, 0.1667, 0.4557], ["N", 0.8333, 0.5, 0.4557], ["N", 0.0, 0.8333, 0.4557], ["N", 1.0, 0.3333, 0.4557], ["Ga", 0.1667, 0.6667, 0.4156], ["Ga", 0.3333, 1.0, 0.4156], ["Ga", 0.1667, 0.1667, 0.4156], ["Ga", 0.3333, 0.5, 0.4156], ["Ga", 0.5, 0.8333, 0.4156], ["Ga", 0.5, 0.3333, 0.4156], ["Ga", 0.6667, 0.6667, 0.4156], ["Ga", 0.8333, 1.0, 0.4156], ["Ga", 0.6667, 0.1667, 0.4156], ["Ga", 0.8333, 0.5, 0.4156], ["Ga", 0.0, 0.8333, 0.4156], ["Ga", 1.0, 0.3333, 0.4156], ["N", 0.0, 0.5, 0.4025], ["N", 0.1667, 0.8333, 0.4025], ["N", 0.0, 0.0, 0.4025], ["N", 0.1667, 0.3333, 0.4025], ["N", 0.3333, 0.6667, 0.4025], ["N", 0.3333, 0.1667, 0.4025], ["N", 0.5, 0.5, 0.4025], ["N", 0.6667, 0.8333, 0.4025], ["N", 0.5, 0.0, 0.4025], ["N", 0.6667, 0.3333, 0.4025], ["N", 0.8333, 0.6667, 0.4025], ["N", 0.8333, 0.1667, 0.4025], ["Ga", 0.0, 0.5, 0.3624], ["Ga", 0.1667, 0.8333, 0.3624], ["Ga", 0.0, 0.0, 0.3624], ["Ga", 0.1667, 0.3333, 0.3624], ["Ga", 0.3333, 0.6667, 0.3624], ["Ga", 0.3333, 0.1667, 0.3624], ["Ga", 0.5, 0.5, 0.3624], ["Ga", 0.6667, 0.8333, 0.3624], ["Ga", 0.5, 0.0, 0.3624], ["Ga", 0.6667, 0.3333, 0.3624], ["Ga", 0.8333, 0.6667, 0.3624], ["Ga", 0.8333, 0.1667, 0.3624], ["N", 0.1667, 0.6667, 0.3492], ["N", 0.3333, 1.0, 0.3492], ["N", 0.1667, 0.1667, 0.3492], ["N", 0.3333, 0.5, 0.3492], ["N", 0.5, 0.8333, 0.3492], ["N", 0.5, 0.3333, 0.3492], ["N", 0.6667, 0.6667, 0.3492], ["N", 0.8333, 1.0, 0.3492], ["N", 0.6667, 0.1667, 0.3492], ["N", 0.8333, 0.5, 0.3492], ["N", 0.0, 0.8333, 0.3492], ["N", 1.0, 0.3333, 0.3492], ["H", 0.3333, 1.0, 0.3283], ["H", 0.1667, 0.1667, 0.3283], ["H", 0.3333, 0.5, 0.3283], ["H", 0.5, 0.8333, 0.3283], ["H", 0.6667, 0.6667, 0.3283], ["H", 0.6667, 0.1667, 0.3283], ["H", 0.8333, 0.5, 0.3283], ["H", 0.0, 0.8333, 0.3283], ["H", 1.0, 0.3333, 0.3283], ["Ga", 0.0131, 0.4993, 0.9982], ["Ga", 0.1684, 0.8284, 0.998], ["Ga", 0.9963, 0.9891, 0.9992], ["Ga", 0.1621, 0.3203, 0.0002], ["Ga", 0.3448, 0.6733, 0.9965], ["Ga", 0.332, 0.1603, 0.0072], ["Ga", 0.4937, 0.4942, 0.9972], ["Ga", 0.6654, 0.8366, 0.0096], ["Ga", 0.5009, 0.0059, 0.9963], ["Ga", 0.6711, 0.332, 0.9998], ["Ga", 0.8381, 0.6664, 0.9977], ["Ga", 0.8344, 0.1689, 0.0011], ["N", 0.175, 0.6654, 0.0127], ["N", 0.3344, 0.9962, 0.0139], ["N", 0.1625, 0.1558, 0.0141], ["N", 0.3307, 0.4946, 0.0117], ["N", 0.5008, 0.8406, 0.0141], ["N", 0.5007, 0.3327, 0.0124], ["N", 0.665, 0.6642, 0.0111], ["N", 0.8367, 0.0013, 0.0142], ["N", 0.6667, 0.166, 0.0135], ["N", 0.8401, 0.5011, 0.0118], ["N", 0.9998, 0.8276, 0.0132], ["N", 0.0032, 0.331, 0.0138], ["Ga", 0.1676, 0.6662, 0.0521], ["Ga", 0.3333, 0.997, 0.0536], ["Ga", 0.1648, 0.1656, 0.0541], ["Ga", 0.3325, 0.5001, 0.0519], ["Ga", 0.4963, 0.8342, 0.0538], ["Ga", 0.5018, 0.3348, 0.0534], ["Ga", 0.667, 0.6636, 0.0532], ["Ga", 0.8365, 0.003, 0.0543], ["Ga", 0.6657, 0.1658, 0.0529], ["Ga", 0.8358, 0.5007, 0.0521], ["Ga", 0.0006, 0.8323, 0.0526], ["Ga", 0.0008, 0.3345, 0.0532], ["N", 0.0, 0.5, 0.0664], ["N", 0.1667, 0.8333, 0.0664], ["N", 0.0, 0.0, 0.0664], ["N", 0.1667, 0.3333, 0.0664], ["N", 0.3333, 0.6667, 0.0664], ["N", 0.3333, 0.1667, 0.0664], ["N", 0.5, 0.5, 0.0664], ["N", 0.6667, 0.8333, 0.0664], ["N", 0.5, 0.0, 0.0664], ["N", 0.6667, 0.3333, 0.0664], ["N", 0.8333, 0.6667, 0.0664], ["N", 0.8333, 0.1667, 0.0664], ["Ga", 0.0, 0.5, 0.1065], ["Ga", 0.1667, 0.8333, 0.1065], ["Ga", 0.0, 0.0, 0.1065], ["Ga", 0.1667, 0.3333, 0.1065], ["Ga", 0.3333, 0.6667, 0.1065], ["Ga", 0.3333, 0.1667, 0.1065], ["Ga", 0.5, 0.5, 0.1065], ["Ga", 0.6667, 0.8333, 0.1065], ["Ga", 0.5, 0.0, 0.1065], ["Ga", 0.6667, 0.3333, 0.1065], ["Ga", 0.8333, 0.6667, 0.1065], ["Ga", 0.8333, 0.1667, 0.1065], ["N", 0.1667, 0.6667, 0.1197], ["N", 0.3333, 1.0, 0.1197], ["N", 0.1667, 0.1667, 0.1197], ["N", 0.3333, 0.5, 0.1197], ["N", 0.5, 0.8333, 0.1197], ["N", 0.5, 0.3333, 0.1197], ["N", 0.6667, 0.6667, 0.1197], ["N", 0.8333, 1.0, 0.1197], ["N", 0.6667, 0.1667, 0.1197], ["N", 0.8333, 0.5, 0.1197], ["N", 0.0, 0.8333, 0.1197], ["N", 1.0, 0.3333, 0.1197], ["Ga", 0.1667, 0.6667, 0.1598], ["Ga", 0.3333, 1.0, 0.1598], ["Ga", 0.1667, 0.1667, 0.1598], ["Ga", 0.3333, 0.5, 0.1598], ["Ga", 0.5, 0.8333, 0.1598], ["Ga", 0.5, 0.3333, 0.1598], ["Ga", 0.6667, 0.6667, 0.1598], ["Ga", 0.8333, 1.0, 0.1598], ["Ga", 0.6667, 0.1667, 0.1598], ["Ga", 0.8333, 0.5, 0.1598], ["Ga", 0.0, 0.8333, 0.1598], ["Ga", 1.0, 0.3333, 0.1598], ["N", 0.0, 0.5, 0.1729], ["N", 0.1667, 0.8333, 0.1729], ["N", 0.0, 0.0, 0.1729], ["N", 0.1667, 0.3333, 0.1729], ["N", 0.3333, 0.6667, 0.1729], ["N", 0.3333, 0.1667, 0.1729], ["N", 0.5, 0.5, 0.1729], ["N", 0.6667, 0.8333, 0.1729], ["N", 0.5, 0.0, 0.1729], ["N", 0.6667, 0.3333, 0.1729], ["N", 0.8333, 0.6667, 0.1729], ["N", 0.8333, 0.1667, 0.1729], ["Ga", 0.0, 0.5, 0.213], ["Ga", 0.1667, 0.8333, 0.213], ["Ga", 0.0, 0.0, 0.213], ["Ga", 0.1667, 0.3333, 0.213], ["Ga", 0.3333, 0.6667, 0.213], ["Ga", 0.3333, 0.1667, 0.213], ["Ga", 0.5, 0.5, 0.213], ["Ga", 0.6667, 0.8333, 0.213], ["Ga", 0.5, 0.0, 0.213], ["Ga", 0.6667, 0.3333, 0.213], ["Ga", 0.8333, 0.6667, 0.213], ["Ga", 0.8333, 0.1667, 0.213], ["N", 0.1667, 0.6667, 0.2262], ["N", 0.3333, 1.0, 0.2262], ["N", 0.1667, 0.1667, 0.2262], ["N", 0.3333, 0.5, 0.2262], ["N", 0.5, 0.8333, 0.2262], ["N", 0.5, 0.3333, 0.2262], ["N", 0.6667, 0.6667, 0.2262], ["N", 0.8333, 1.0, 0.2262], ["N", 0.6667, 0.1667, 0.2262], ["N", 0.8333, 0.5, 0.2262], ["N", 0.0, 0.8333, 0.2262], ["N", 1.0, 0.3333, 0.2262], ["H", 0.3333, 1.0, 0.2471], ["H", 0.1667, 0.1667, 0.2471], ["H", 0.3333, 0.5, 0.2471], ["H", 0.5, 0.8333, 0.2471], ["H", 0.6667, 0.6667, 0.2471], ["H", 0.6667, 0.1667, 0.2471], ["H", 0.8333, 0.5, 0.2471], ["H", 0.0, 0.8333, 0.2471], ["H", 1.0, 0.3333, 0.2471], ["O", 0.1483, 0.9599, 0.7879], ["N", 0.4961, 0.0297, 0.9585], ["La", 0.2518, 0.4778, 0.9391], ["La", 0.8579, 0.7501, 0.6361], ["O", 0.0151, 0.0277, 0.9032], ["La", 0.6333, 0.2858, 0.7787], ["O", 0.4897, 0.4835, 0.9589], ["Lu", 0.967, 0.6173, 0.8181], ["O", 0.4061, 0.4794, 0.8181], ["O", 0.9962, 0.7916, 0.8485], ["Lu", 0.5301, 0.4774, 0.6946], ["La", 0.4501, 0.4209, 0.6291], ["O", 0.3815, 0.8706, 0.8193], ["O", 0.9868, 0.9751, 0.6122], ["O", 0.6183, 0.7712, 0.8441], ["O", 0.957, 0.9589, 0.9626], ["O", 0.6493, 0.3978, 0.6116], ["N", 0.2505, 0.6159, 0.6177], ["O", 0.6491, 0.6822, 0.9015], ["La", 0.4018, 0.4644, 0.7643], ["O", 0.5271, 0.1886, 0.8185], ["N", 0.694, 0.3727, 0.9061], ["O", 0.8582, 0.4799, 0.7796], ["O", 0.1329, 0.6644, 0.7896], ["O", 0.824, 0.6604, 0.9592], ["La", 0.2263, 0.8106, 0.6354], ["O", 0.7389, 0.9683, 0.9231], ["La", 0.9823, 0.2607, 0.8169], ["La", 0.4665, 0.9996, 0.707], ["La", 0.2443, 0.899, 0.8573], ["O", 0.0272, 0.4878, 0.9607], ["O", 0.9745, 0.6303, 0.9075], ["N", 0.6162, 0.4725, 0.8482], ["La", 0.1639, 0.1041, 0.7493], ["O", 0.9719, 0.077, 0.7861], ["O", 0.9499, 0.8912, 0.7244], ["O", 0.9999, 0.6492, 0.7284], ["La", 0.8286, 0.6686, 0.7556], ["La", 0.6064, 0.9557, 0.8153], ["Lu", 0.8606, 0.5032, 0.9421], ["O", 0.2282, 0.1165, 0.8456], ["Lu", 0.3915, 0.2761, 0.8217], ["La", 0.6678, 0.2778, 0.8583], ["O", 0.3086, 0.6216, 0.7381], ["La", 0.5161, 0.7738, 0.6412], ["La", 0.6462, 0.7429, 0.9455], ["O", 0.7619, 0.9056, 0.6604], ["N", 0.9662, 0.2648, 0.7233], ["La", 0.0508, 0.8589, 0.9287], ["Lu", 0.0079, 0.9521, 0.8175], ["La", 0.2908, 0.8878, 0.7734], ["Lu", 0.9725, 0.1285, 0.9385], ["Lu", 0.5235, 0.7714, 0.7438], ["Lu", 0.3426, 0.8422, 0.9385], ["La", 0.4364, 0.5439, 0.8717], ["La", 0.5863, 0.1954, 0.6358], ["La", 0.2117, 0.4493, 0.6989], ["O", 0.4139, 0.5397, 0.6695], ["La", 0.0676, 0.4969, 0.8817], ["N", 0.5751, 0.6638, 0.6074], ["La", 0.0435, 0.4933, 0.7531], ["O", 0.3391, 0.3456, 0.9005], ["O", 0.8921, 0.4256, 0.843], ["N", 0.0666, 0.8784, 0.6608], ["Lu", 0.1373, 0.2046, 0.8769], ["O", 0.2915, 0.8176, 0.6818], ["O", 0.1984, 0.3137, 0.6111], ["N", 0.4767, 0.9545, 0.6196], ["N", 0.175, 0.8303, 0.9607], ["O", 0.676, 0.3389, 0.9625], ["O", 0.6483, 0.1544, 0.6787], ["La", 0.1452, 0.1055, 0.6433], ["O", 0.84, 0.1709, 0.9641], ["O", 0.77, 0.1768, 0.791], ["O", 0.854, 0.74, 0.8019], ["O", 0.1534, 0.2711, 0.9637], ["O", 0.153, 0.4157, 0.7866], ["O", 0.5304, 0.9771, 0.7557], ["O", 0.6768, 0.9351, 0.714], ["O", 0.5338, 0.7317, 0.7863], ["O", 0.076, 0.2985, 0.6626], ["O", 0.4767, 0.3084, 0.6649], ["Lu", 0.1063, 0.8309, 0.7033], ["O", 0.2793, 0.9228, 0.9032], ["La", 0.7731, 0.9388, 0.8774], ["La", 0.2848, 0.6115, 0.8157], ["N", 0.9979, 0.6816, 0.6016], ["O", 0.7167, 0.6272, 0.6735], ["O", 0.6736, 0.0651, 0.8599], ["O", 0.6169, 0.4924, 0.7795], ["O", 0.9564, 0.0803, 0.8463], ["La", 0.8409, 0.1361, 0.6782], ["La", 0.8247, 0.0847, 0.7516], ["La", 0.4883, 0.3109, 0.9313], ["O", 0.1506, 0.6596, 0.8463], ["O", 0.3024, 0.6121, 0.8988], ["O", 0.3265, 0.3541, 0.7202], ["O", 0.3624, 0.2452, 0.7784], ["N", 0.2708, 0.9881, 0.7295], ["La", 0.6822, 0.1468, 0.9326], ["O", 0.1708, 0.3933, 0.8526], ["Lu", 0.0773, 0.3938, 0.6251], ["O", 0.8516, 0.2388, 0.6178], ["La", 0.7924, 0.6108, 0.879], ["Lu", 0.7649, 0.8059, 0.6993], ["Lu", 0.6334, 0.6263, 0.8148], ["N", 0.4084, 0.6996, 0.9599], ["N", 0.6162, 0.6446, 0.729], ["O", 0.0413, 0.2963, 0.9073], ["O", 0.3405, 0.1586, 0.6151]]}, "definitions": "The barrier for holes is the channel's valence edge less the insulator's, and that for electrons is the insulator's conduction edge less the channel's. By our own rule, the glass's valence edge passes over one filled level for every 20 anions, which in oxides usually puts it 0.2 to 0.7 eV under the highest, and with nitrogen can put it further. Its conduction edge passes over up to as many empty levels that are spread over fewer than ten atoms.", "run_times": ["r²SCAN and HSE06 on the channel's crystal (4 atoms): 11 s on 16 vCPUs (Intel Xeon).", "melt, quench and vibrations of the glass with PET-MAD, 6 runs (95 atoms): 1,279 to 1,989 s each on 4 vCPUs (AMD EPYC).", "r²SCAN relaxation of the glass in the DFT code, 6 runs (95 atoms): 435 to 1,860 s each on 16 vCPUs (Intel Xeon).", "levels of the glass in the DFT code, once with HSE06 and twice with dielectric-dependent PBE0, 6 runs (95 atoms): 845 to 1,136 s each on 16 vCPUs (Intel Xeon).", "melt and quench of the insulator on the channel with PET-MAD, 10 runs (278 atoms): 510 to 1,710 s each on 16 vCPUs (AMD EPYC, Intel Xeon).", "r²SCAN relaxation of the stack in the DFT code, 10 runs (368 atoms): 792 to 2,317 s each on 16 vCPUs (Intel Xeon)."]}